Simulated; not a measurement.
{"material": "amorphous SiO₂/largely crystalline HfO₂ with an oxide layer of 50% Ra and 50% Th", "family": "dipole layers between amorphous silica and largely crystalline hafnia", "design": {"dopant": "Ra", "codopant": "Th", "share": 50}, "added_cations_1e14_per_cm2": {"Ra": 3.63, "Th": 3.63}, "method": "Learned potentials made this structure. NEP89 quenched the two films, and PET-MAD relaxed them, and then, with every mass set to 25 u, melted the middle of the stack at 5000 K, held it at 3200 K for 4.5 ps, cooled it to 1400 K in 9 ps and then to 100 K, and relaxed it. r²SCAN at 500 eV (PAW, Γ point, dipole correction) then relaxed it for up to 12 steps, towards 0.12 eV/Å. Atoms tagged 0 stayed where the potentials put them, and those tagged 2 moved as one body. The undoped stacks' and crystalline oxides' values were calculated beforehand in the DFT code, with the same PAW files. A threshold shift is the vacuum step of a blank, which is the same stack with a layer of HfO₂, less this stack's.", "check_against_measurements": "This method missed its check: for six elements, differences between mean shifts were 0.32 V off, where 0.25 was allowed and predicting no change gives 0.44. That supports a large change's direction, and not its size. The other quantities are unchecked. No measured shift was compared for Ra. No measured shift was compared for Th.", "limits": "There is no silicon channel, gate metal or fixed charge, and the layer was put at the interface by hand. The potentials have no explicit long-range electrostatics. PET-MAD's energies favour large dipoles more than r²SCAN's do, so it probably exaggerates differences between layers. The slab's free faces can set its gap. The melt's height is fixed by an assumed volume for each oxide, which the added thickness mostly repeats.", "note": "This is one small glass. Its step scatters from glass to glass by 0.6 to 1.2 V, depending on the layer, so only the mean of many is a prediction. A state's shares are as the DFT code divides it among the atoms, and another division would give other shares.", "zero_of_the_shifts": "The blank only adds HfO₂ to HfO₂, which should shift nothing, yet its vacuum step lies 0.26 ± 0.05 V from that of the stack with no layer, for an unknown cause. So the zero of these shifts is unsure by about that much, and those from the blank were mostly more negative than the measured ones.", "threshold_shift_of_all_cells_V": {"mean": -0.759, "standard_error": 0.076, "cells": 128, "mean_from_the_stack_with_no_layer": -0.494}, "r2SCAN": {"vacuum_step_hafnia_less_silica_eV": -1.134, "slab_gap_eV": 4.338, "highest_filled_state_shares": {"O": 0.95, "Si": 0.0, "Hf": 0.04, "Ra": 0.0, "Th": 0.01}, "lowest_empty_state_shares": {"O": 0.4, "Si": 0.0, "Hf": 0.6, "Ra": 0.0, "Th": 0.0}, "threshold_shift_V": -0.011, "largest_force_left_eV_per_angstrom": 0.106, "dopants": {"Ra": {"effective_coordination_number": 6.27, "oxygen_bond_angstrom": 2.843, "share_of_its_oxygens_on_Si": 0.25, "share_of_its_oxygens_on_Hf": 0.79}, "Th": {"effective_coordination_number": 6.14, "oxygen_bond_angstrom": 2.373, "share_of_its_oxygens_on_Si": 0.3, "share_of_its_oxygens_on_Hf": 0.7}}, "Si_O_Si_bridges": 44, "oxygens_on_one_Si": 9, "O_O_bonds": 0}, "structure_from_the_learned_potentials": {"cell_angstrom": [10.5, 10.5, 30.0], "elements": "O O O O O O O O O Si O O Si Si O Si Si Si O O O O O O O Si O O O O O Si O O O O O O O O O O Si Si Si O Si O O O Si O O O Si Si O O Si Si Si O Si O Si Si O O Si O Si Si O Hf O O Hf Hf Hf O O Hf Hf O O O O Hf O O O O Hf Hf Hf Hf Hf O O O O Hf Hf O O O Hf O Hf O O O Hf Hf O O Hf O O Hf O Hf O O O Hf Hf O O O O O O Hf O O O O O O O O O O Ra Th O O O Th O Th O O O O O Th Ra Ra O Ra O O", "tags": "01101110110101000101001000100111001000011100110111111101000100000100111121112212122111121122111111222112222212221121222222121221111122122212111111111111111111111111", "positions_angstrom": [[2.528, 2.356, 7.836], [2.879, 7.847, 11.037], [9.487, 0.515, 10.705], [9.384, 2.866, 5.564], [2.671, 2.408, 12.308], [1.0, 4.365, 11.917], [9.313, 3.778, 11.485], [5.701, 1.542, 8.222], [4.626, 1.954, 10.562], [1.605, 7.684, 10.024], [9.777, 0.232, 5.833], [0.782, 6.469, 10.711], [1.121, 2.605, 8.61], [9.297, 0.908, 12.277], [4.651, 5.591, 5.294], [5.046, 5.304, 8.448], [5.757, 1.38, 6.609], [9.808, 9.638, 9.877], [10.267, 6.33, 7.649], [8.847, 10.287, 13.327], [6.161, 8.542, 7.951], [0.676, 4.146, 8.454], [4.534, 8.763, 12.952], [8.3, 8.687, 6.282], [2.06, 7.514, 8.434], [2.782, 2.344, 6.218], [3.22, 10.433, 11.391], [6.246, 7.569, 5.508], [6.214, 5.723, 7.416], [8.944, 8.605, 10.757], [0.828, 9.119, 10.054], [10.128, 5.27, 11.201], [2.756, 3.814, 5.53], [6.211, 10.37, 6.134], [7.192, 2.533, 10.284], [10.495, 1.789, 7.769], [9.468, 9.701, 8.288], [2.093, 6.323, 6.125], [4.251, 1.66, 5.996], [5.207, 8.977, 10.393], [1.18, 2.26, 10.188], [7.086, 7.1, 10.124], [6.706, 8.83, 6.454], [8.045, 3.649, 6.15], [3.962, 8.979, 11.471], [4.868, 1.14, 13.062], [3.29, 5.213, 6.112], [4.922, 2.305, 17.049], [8.052, 1.999, 12.625], [4.749, 6.652, 9.284], [3.836, 1.361, 11.811], [5.439, 4.042, 9.317], [7.205, 7.709, 12.688], [9.083, 6.264, 12.089], [1.117, 7.121, 7.163], [7.775, 3.304, 11.596], [1.428, 1.684, 5.569], [7.371, 4.934, 5.322], [9.78, 4.975, 8.415], [1.148, 2.716, 11.749], [6.162, 5.963, 5.811], [6.855, 2.518, 6.173], [9.676, 9.382, 6.717], [8.59, 4.231, 7.59], [10.389, 1.69, 6.137], [5.838, 7.851, 9.391], [3.717, 4.89, 7.642], [0.492, 8.458, 6.472], [8.101, 7.4, 11.353], [9.236, 5.41, 9.813], [5.75, 2.484, 9.543], [10.002, 5.776, 15.702], [3.546, 9.081, 24.706], [4.711, 1.928, 14.977], [10.311, 10.291, 21.056], [1.726, 0.903, 18.611], [1.797, 2.68, 24.276], [1.797, 7.93, 24.274], [1.898, 1.478, 20.6], [7.048, 6.64, 24.642], [0.526, 8.929, 17.587], [3.546, 5.266, 23.176], [5.297, 7.929, 24.274], [5.752, 6.213, 14.922], [7.547, 3.33, 17.198], [3.234, 2.876, 20.282], [0.883, 5.313, 19.511], [0.05, 0.016, 23.175], [9.169, 1.855, 18.672], [6.932, 7.903, 20.419], [0.044, 3.831, 24.7], [5.296, 9.396, 22.886], [0.681, 6.959, 18.114], [5.303, 3.431, 20.741], [5.276, 9.602, 20.51], [2.308, 2.029, 17.054], [10.216, 0.287, 17.74], [7.231, 10.375, 21.124], [0.048, 6.642, 24.642], [3.548, 1.391, 24.648], [1.797, 4.145, 22.884], [8.768, 8.658, 20.69], [7.255, 5.771, 13.758], [8.799, 9.4, 22.882], [1.799, 1.418, 22.694], [8.8, 6.671, 22.688], [8.797, 2.678, 24.269], [0.048, 9.083, 24.7], [5.524, 6.428, 20.019], [7.044, 3.829, 24.695], [5.294, 1.417, 22.688], [7.048, 1.39, 24.639], [8.912, 1.219, 20.542], [2.743, 4.86, 19.26], [5.297, 6.668, 22.691], [2.582, 3.893, 17.507], [5.295, 2.679, 24.269], [8.796, 4.148, 22.881], [8.802, 1.42, 22.686], [0.046, 5.265, 23.174], [1.799, 6.667, 22.691], [7.047, 0.013, 23.173], [3.183, 0.869, 15.681], [3.547, 3.832, 24.702], [4.208, 3.804, 14.926], [7.046, 5.265, 23.174], [3.547, 0.014, 23.18], [6.711, 4.995, 21.025], [2.687, 6.614, 18.195], [4.322, 8.006, 20.017], [3.885, 5.297, 20.978], [8.78, 6.535, 14.929], [1.8, 9.394, 22.882], [8.798, 7.932, 24.27], [8.692, 9.972, 19.099], [3.547, 6.64, 24.646], [0.047, 1.39, 24.646], [5.294, 4.146, 22.88], [6.019, 9.191, 15.568], [7.047, 9.081, 24.699], [6.821, 2.298, 20.066], [5.477, 10.162, 18.64], [6.625, 1.344, 15.192], [0.12, 2.393, 20.728], [3.739, 8.824, 17.001], [5.689, 4.634, 16.644], [3.552, 0.115, 21.033], [0.164, 1.764, 12.667], [9.786, 7.431, 19.601], [6.514, 9.779, 13.649], [0.451, 1.763, 16.436], [8.79, 2.491, 15.215], [10.196, 4.289, 15.102], [5.051, 4.418, 19.008], [6.86, 4.462, 12.221], [6.045, 6.51, 18.046], [9.575, 5.869, 17.307], [6.834, 1.289, 17.821], [7.853, 8.096, 17.039], [8.949, 4.491, 19.465], [8.671, 0.392, 16.489], [2.588, 5.581, 13.876], [7.321, 4.095, 14.849], [0.923, 6.574, 15.857]]}, "structure_after_r2SCAN": {"cell_angstrom": [10.5, 10.5, 30.0], "elements": "O O O O O O O O O Si O O Si Si O Si Si Si O O O O O O O Si O O O O O Si O O O O O O O O O O Si Si Si O Si O O O Si O O O Si Si O O Si Si Si O Si O Si Si O O Si O Si Si O Hf O O Hf Hf Hf O O Hf Hf O O O O Hf O O O O Hf Hf Hf Hf Hf O O O O Hf Hf O O O Hf O Hf O O O Hf Hf O O Hf O O Hf O Hf O O O Hf Hf O O O O O O Hf O O O O O O O O O O Ra Th O O O Th O Th O O O O O Th Ra Ra O Ra O O", "tags": "01101110110101000101001000100111001000011100110111111101000100000100111121112212122111121122111111222112222212221121222222121221111122122212111111111111111111111111", "positions_angstrom": [[2.528, 2.356, 7.836], [2.924, 7.822, 11.028], [9.532, 0.51, 10.621], [9.384, 2.866, 5.564], [2.746, 2.386, 12.307], [1.08, 4.358, 11.885], [9.412, 3.731, 11.374], [5.701, 1.542, 8.222], [4.661, 1.924, 10.555], [1.645, 7.677, 10.023], [9.777, 0.232, 5.833], [0.838, 6.444, 10.661], [1.121, 2.605, 8.61], [9.362, 0.892, 12.185], [4.651, 5.591, 5.294], [5.046, 5.304, 8.448], [5.757, 1.38, 6.609], [9.851, 9.607, 9.86], [10.267, 6.33, 7.649], [8.952, 10.308, 13.281], [6.161, 8.542, 7.951], [0.676, 4.146, 8.454], [4.593, 8.618, 12.95], [8.3, 8.687, 6.282], [2.06, 7.514, 8.434], [2.782, 2.344, 6.218], [3.257, 10.387, 11.43], [6.246, 7.569, 5.508], [6.214, 5.723, 7.416], [8.999, 8.577, 10.748], [0.874, 9.116, 10.046], [10.224, 5.238, 11.162], [2.756, 3.814, 5.53], [6.211, 10.37, 6.134], [7.238, 2.549, 10.196], [10.495, 1.789, 7.769], [9.468, 9.701, 8.288], [2.093, 6.323, 6.125], [4.251, 1.66, 5.996], [5.241, 8.976, 10.397], [1.244, 2.248, 10.176], [7.115, 7.103, 10.122], [6.706, 8.83, 6.454], [8.045, 3.649, 6.15], [4.01, 8.94, 11.495], [4.987, 1.062, 13.0], [3.29, 5.213, 6.112], [5.271, 2.131, 16.925], [8.129, 1.967, 12.491], [4.771, 6.648, 9.295], [3.898, 1.315, 11.819], [5.411, 4.039, 9.324], [7.341, 7.651, 12.711], [9.173, 6.223, 12.055], [1.117, 7.121, 7.163], [7.861, 3.286, 11.512], [1.428, 1.684, 5.569], [7.371, 4.934, 5.322], [9.78, 4.975, 8.415], [1.227, 2.717, 11.738], [6.162, 5.963, 5.811], [6.855, 2.518, 6.173], [9.676, 9.382, 6.717], [8.59, 4.231, 7.59], [10.389, 1.69, 6.137], [5.863, 7.849, 9.401], [3.717, 4.89, 7.642], [0.492, 8.458, 6.472], [8.167, 7.358, 11.336], [9.256, 5.44, 9.806], [5.763, 2.485, 9.538], [10.505, 5.42, 15.544], [3.818, 8.688, 24.587], [4.92, 1.886, 14.912], [10.541, 9.887, 20.936], [1.938, 0.478, 18.467], [2.069, 2.288, 24.157], [2.07, 7.537, 24.154], [2.169, 1.074, 20.465], [7.321, 6.248, 24.523], [0.78, 8.512, 17.491], [3.818, 4.873, 23.056], [5.569, 7.536, 24.155], [6.33, 6.183, 15.077], [7.908, 2.936, 17.042], [3.532, 2.464, 20.224], [1.164, 5.06, 19.567], [0.322, -0.377, 23.056], [9.462, 1.427, 18.537], [7.136, 7.587, 20.476], [0.317, 3.438, 24.58], [5.568, 9.003, 22.767], [0.98, 6.56, 18.056], [5.586, 3.059, 20.589], [5.551, 9.232, 20.412], [2.374, 1.669, 16.926], [10.401, -0.146, 17.602], [7.499, 10.039, 21.015], [0.32, 6.249, 24.523], [3.82, 0.998, 24.529], [2.07, 3.752, 22.765], [9.019, 8.282, 20.554], [7.672, 5.647, 13.744], [9.071, 9.007, 22.763], [2.071, 1.026, 22.575], [9.072, 6.278, 22.569], [9.069, 2.286, 24.15], [0.32, 8.69, 24.581], [5.819, 6.072, 19.976], [7.316, 3.437, 24.576], [5.566, 1.024, 22.569], [7.32, 0.997, 24.52], [9.147, 0.843, 20.402], [2.986, 4.495, 19.216], [5.569, 6.275, 22.571], [2.571, 3.446, 17.573], [5.567, 2.287, 24.15], [9.068, 3.755, 22.762], [9.075, 1.027, 22.567], [0.318, 4.872, 23.055], [2.072, 6.274, 22.571], [7.319, -0.38, 23.054], [3.42, 0.751, 15.526], [3.819, 3.44, 24.582], [4.576, 3.794, 14.867], [7.318, 4.872, 23.054], [3.819, -0.378, 23.06], [7.0, 4.608, 20.923], [2.994, 6.188, 18.104], [4.61, 7.654, 19.802], [4.169, 4.922, 20.913], [9.326, 6.254, 14.766], [2.072, 9.001, 22.763], [9.07, 7.539, 24.151], [8.906, 9.571, 18.967], [3.819, 6.247, 24.526], [0.319, 0.998, 24.526], [5.567, 3.753, 22.76], [6.194, 9.194, 15.709], [7.32, 8.688, 24.58], [7.113, 1.955, 19.91], [5.655, 9.942, 18.609], [6.841, 1.217, 14.988], [0.397, 1.988, 20.604], [3.918, 8.554, 17.083], [6.152, 4.396, 16.605], [3.795, -0.294, 20.942], [0.23, 1.731, 12.614], [9.938, 7.026, 19.434], [6.605, 9.678, 13.73], [0.59, 1.309, 16.24], [9.098, 2.194, 15.074], [10.58, 3.907, 14.978], [5.256, 4.105, 18.901], [6.985, 4.451, 12.172], [6.632, 6.07, 18.117], [10.014, 5.473, 17.133], [7.052, 0.878, 17.596], [8.182, 7.713, 16.843], [9.213, 4.109, 19.327], [8.858, -0.035, 16.344], [3.128, 5.639, 13.57], [7.729, 3.945, 14.742], [1.425, 6.191, 15.675]]}, "run_times": ["melt and quench of 2 cells with the learned potential PET-MAD, 64 runs (164 atoms): 2,146 to 8,077 s each on 4 vCPUs (AMD EPYC, Intel Xeon).", "r²SCAN relaxation, 128 runs (164 atoms): 296 to 2,464 s each on 16 vCPUs (AMD EPYC, Intel Xeon).", "HSE06 single point, 4 runs (164 atoms): 992 to 1,272 s each on 16 vCPUs (Intel Xeon)."]}